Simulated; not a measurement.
{"what": "the Si 2p and O 1s XPS lines at a defect", "defect": "a dangling bond on Si, backed by three Si", "place": "0.8 Å into the Si from interface 2, Si(001) under SiO₂", "stack": "SiO₂ on Si(001)", "series": ["XPS lines: the dangling bonds of one stack, in a stack of SiO₂ on Si(001)"], "model": "The clean cell has 258 atoms and is 12.2 × 12.2 Å in the plane. It repeats 18 Å of Si and 12 Å of amorphous SiO₂, with no vacuum. In the plane the Si has r²SCAN's lattice constant (a = 5.444 Å). The film is one small, fully bonded network of about 2.3 g/cm³, which stands in for the glass. The channel's atoms with one, two and three bonds to O number 2, 6 and 2 at interface 1, and 4, 5 and 2 at interface 2. The cell is one of 48 networks that were annealed by switching bonds under a model of springs, with six H atoms on chosen sorts of site. The learned potential PET-MAD relaxed the lowest, and r²SCAN chose among eight for a low energy, a clean gap, a small field in the channel and a usual density. The cell was aged until 47 anneals and pushes with PET-MAD proposed nothing that r²SCAN put 0.01 eV lower. r²SCAN then relaxed its atoms and its period. A real interface has many local structures, and this is only one.", "method": "XPS binding energies by ΔSCF in VASP 6.6.1, with plane waves to 420 eV and PAW potentials, in the screened hybrid HSE06, the meta-GGA r²SCAN and the GGA PBEsol, each self-consistent. A binding energy is the total energy with one core electron taken from one atom, less the ground state's, with the atoms held. The valence electrons relax about the hole. The hole is spherical and has no spin, and the other core electrons are frozen, so there are no multiplets, spin–orbit splittings, satellites or widths. The structures were relaxed beforehand in our DFT code's HSE06. The runs have the one k-point (¼, ¼, ¼). The electron leaves the cell, and the hole's periodic images are removed by this study's own solution of Komsa and Pasquarello's model, with the layers' calculated optical permittivities. That leaves a lone hole at its nearest interface, with the thick layer on each side going on for ever, and with any layer of under 8.5 Å between them as it is. No layer has free carriers. The defect has the lowest form that a search found near its site, from starts that were built by rule or proposed by learned potentials. It's named as it was built, and its bonds show what it became. Only a few of the added and near atoms have a hole. Most near ones were picked for a bond to an added atom or for the largest change of their potential in our DFT code, so they aren't typical. Each charge has the spin that a search for lower electronic states found in our DFT code, and keeps it with the hole. Of the charges that stayed at the defect, those given are up to three that HSE06 has lowest as the Fermi level crosses the gap of Si, with the one at its top, and the neutral one of a bare O vacancy. None under −4 was tried, and those over +4 only for some impurities and added protons. The defect's own images are removed by that model too, with static permittivities, and its cell is lined up with the clean stack at the far atoms. The PAW files are H, O and Si_GW. VASP's warning from BRMIX comes once, as a charged cell's run starts from neutral atoms' densities, and is harmless there. Where mixing didn't settle, a run went on by direct minimisation, and any error from FEXCP is that first try's.", "known_errors": "Against measurements, this study's HSE06 values (r²SCAN's at metals) were off on average by 0.32 eV (28.4%) in 55 shifts of atoms at interfaces or defects (with the right sign in 50 of the 51 of 0.3 eV or more), 0.33 eV (12.1%) in 16 shifts between layers (with the right sign in 16 of the 16 of 0.3 eV or more) and 0.42 eV (42% of a typical shift of 1 eV) in 38 lines counted from another element's or from a metal's Fermi level. Our marks are 25% with nine right signs in ten for each of the first two groups, and 0.5 eV for the third. By those, the first misses. Without GeO₂'s values, whose miss led us to change Ge's PAW file, the first group was 0.29 eV (26.6%) off, and the first misses. 49 more measured values have no calculated one. A measured peak's assignment to a bonding is itself often inferred, and some were measured on another shell, as Ga's and Ge's 3d. Of the shifts in the first two groups, Si's 36 were 0.20 eV (10.8%) off; O's 12 were 0.50 eV (32.1%) off. As a test of the frozen core, HSE06's shifts between gas molecules were set against all-electron ΔSCF in PySCF: Si 2p was, on average over 5 shifts, 0.26 eV (12%) too large; O 1s was, on average over 15 shifts, 0.02 eV (1%) off. In r²SCAN, a cell of twice the area moved six shifts in three clean stacks by up to 0.04 eV (4% of a shift of 1 eV), and a 4 × 4 mesh of k-points by up to 0.01. A shift between two layers includes this model's interface dipole. Its error can only be judged from the band offsets, which have the functional's own error too. In our DFT code's HSE06 its barrier for holes from Si into amorphous SiO₂, as a mean over its interfaces, is 0.74 eV (17%) under the median of 4 laboratories' measurements. Over this study's defects the size checks average 0.02, 0.03 and 0.07 eV at charges 0, ±1 and ±2 (about 9, 3 and 6% of the initial-state changes), though far-reaching forms have none. At ±3 and ±4, where few have one, the correction for the defect's images averages 0.4 eV (25%). No higher charge has one, so those are the least sure. ", "notes": ["An unpaired electron splits the lines of the atoms that it lies on, and the values are of the mean.", "No value is given where it wasn't run, as r²SCAN's hole had drawn electrons into an empty level. That is so in HSE06 for Si1 in charge 0.", "No value is given where the hole pulls an empty level under the filled ones, and draws electrons into it, which sudden photoemission need not do. That is so in r²SCAN and PBEsol for Si1 in charge 0."], "conventions": "A shift is positive where the binding energy is higher, and counts from a layer's mean line in the clean stack: Si 2p from that of the Si and O 1s from that of the amorphous SiO₂. A mean line is that of the layer's regular inner atoms, with their mean initial state and the mean screening of up to three of them. A shift's initial-state part is that of the core's Kohn–Sham level in the ground state, and its final-state part is the rest, which comes from how the hole is screened. Each binding energy is calculated as a difference from the same line in a gas, and put on an absolute scale by the measured Si 2p at 107.3 eV in SiH₄ (as given in Ozaki, arXiv:1607.05544, 2016) and O 1s at 539.9 eV in H₂O (as given in Huang, J. Chem. Theory Comput., 20, 7990, 2024). A shift uses no measured value. The valence edge of Si is its bulk's, at the layer's middle in the clean stack, in each functional's own bands, and a crystal's includes spin–orbit coupling. Its distance from this cell's last filled level is our DFT code's, with r²SCAN's for PBEsol. A measurement from the Fermi level is higher by that level's height over the edge. An IAO charge is an atom's charge in our DFT code's intrinsic atomic orbitals, in HSE06, without the hole. Atoms keep their numbers in the clean stack. A depth counts from the plane that divides two layers, which an interface's own atoms can lie on either side of. Both interfaces are Si(001) under SiO₂. Added atoms follow the last. A change is an atom's binding energy with the defect, less its own in the clean stack. Places in Å count from the defect's centre, with z across the layers. A size check is what a cell of twice the area, relaxed again, would add to a line's initial-state part, going by the potential at that atom in our DFT code's HSE06. The values don't include it.", "mean_lines_of_the_clean_stack": [{"line": "Si 2p", "layer": "Si", "inner_atoms": 90, "of_which_a_hole_counts_in_the_mean": 1, "shift_eV": "the zero", "Si 2p binding energy from the valence edge of Si, eV": {"HSE06": 99.15, "r²SCAN": 99.29, "PBEsol": 99.62}, "standard_deviation_of_their_initial_state_shifts_in_PBEsol_eV": 0.07, "slope_of_the_layer's_initial_state_shifts_along_z_in_PBEsol_eV_per_nm": 0.03, "part of the line that is screening by the other layers, in the continuum model, eV": 0.02}, {"line": "Si 2p", "layer": "amorphous SiO₂", "inner_atoms": 23, "of_which_a_hole_counts_in_the_mean": 3, "shift_eV": {"HSE06": 4.09, "r²SCAN": 4.21, "PBEsol": 3.82}, "Si 2p binding energy from the valence edge of Si, eV": {"HSE06": 103.24, "r²SCAN": 103.5, "PBEsol": 103.43}, "standard_deviation_of_their_initial_state_shifts_in_PBEsol_eV": 0.13, "slope_of_the_layer's_initial_state_shifts_along_z_in_PBEsol_eV_per_nm": 0.11, "part of the line that is screening by the other layers, in the continuum model, eV": -0.22}, {"line": "O 1s", "layer": "amorphous SiO₂", "inner_atoms": 42, "of_which_a_hole_counts_in_the_mean": 3, "shift_eV": "the zero", "O 1s binding energy from the valence edge of Si, eV": {"HSE06": 532.3, "r²SCAN": 532.63, "PBEsol": 532.79}, "standard_deviation_of_their_initial_state_shifts_in_PBEsol_eV": 0.1, "slope_of_the_layer's_initial_state_shifts_along_z_in_PBEsol_eV_per_nm": 0.11, "part of the line that is screening by the other layers, in the continuum model, eV": -0.22}], "the_same_atoms_in_the_clean_stack": [{"atom": "Si1", "place": "0.8 Å into the Si from interface 2", "bonds_angstrom": {"H137": 1.484, "Si11": 2.33, "Si13": 2.356, "Si9": 2.431}, "iao_charge": 0.08, "Si 2p shift, eV": {"HSE06": 0.08, "r²SCAN": 0.1, "PBEsol": 0.04}, "parts_of_PBEsol's_shift_eV": {"initial_state": -0.15, "final_state": 0.19}}, {"atom": "O188", "place": "0.4 Å into the amorphous SiO₂ from interface 2", "bonds_angstrom": {"Si174": 1.611, "Si9": 1.648}, "bond_angles_degrees": [153], "iao_charge": -0.9, "O 1s shift, eV": {"HSE06": -1.03, "r²SCAN": -1.03, "PBEsol": -1.02}, "parts_of_PBEsol's_shift_eV": {"initial_state": 0.02, "final_state": -1.04}}], "with_the_defect": [{"charge": "0", "net_spin_moment_mu_B": 1, "hirshfeld_spins_in_dft's_HSE06": {"Si1": 0.57}, "Fermi levels at which our DFT code's HSE06 has it lowest of the charges that stayed at the defect, in eV over the valence edge of Si where that layer comes nearest, in a gap of 1.13 eV": [0.0, 0.82], "place": "0.8 Å into the Si from interface 2", "atoms_with_a_hole": [{"atom": "Si1", "which": "0.0 Å from the defect's centre", "place": "0.8 Å into the Si from interface 2", "bonds_angstrom": {"Si11": 2.317, "Si13": 2.345, "Si9": 2.43}, "bond_angles_degrees": [103, 106, 114], "iao_charge": -0.03, "size_check_eV": 0.0}, {"atom": "O188", "which": "3.5 Å from the defect's centre", "place": "0.4 Å into the amorphous SiO₂ from interface 2", "bonds_angstrom": {"Si174": 1.611, "Si9": 1.645}, "bond_angles_degrees": [153], "iao_charge": -0.9, "O 1s shift, eV": {"HSE06": -1.03, "r²SCAN": -1.03, "PBEsol": -1.03}, "parts_of_PBEsol's_shift_eV": {"initial_state": 0.03, "final_state": -1.06}, "change_eV": {"HSE06": 0.0, "r²SCAN": 0.0, "PBEsol": -0.01}, "parts_of_PBEsol's_change_eV": {"initial_state": 0.01, "final_state": -0.02}, "size_check_eV": 0.0}], "near_atoms_angstrom": {"Si1": [0.0, 0.0, 0.0], "Si11": [0.2, 1.97, 1.19], "Si13": [1.4, -1.46, 1.18], "Si9": [-2.35, -0.59, 0.12], "Si30": [-0.33, -2.11, 2.66], "Si29": [-1.65, 1.67, 2.6], "O188": [-3.05, -1.2, -1.24], "Si19": [-2.25, -2.49, 1.43], "O227": [2.27, -0.47, -2.93], "O234": [1.84, -2.82, -1.69], "Si10": [-0.19, 3.79, -0.15], "Si18": [-3.49, 1.09, 1.26], "O184": [-1.36, 3.4, -1.26], "Si3": [2.54, -2.98, -0.23], "Si39": [-1.03, -0.21, 3.9], "O134": [-2.05, -3.56, 0.22], "O178": [3.72, 1.15, -1.33]}, "PBEsol's initial-state changes of the near atoms' lines, with no hole, eV": {"Si1 2p": 0.2, "Si11 2p": 0.03, "Si13 2p": 0.03, "Si9 2p": 0.06, "Si30 2p": 0.05, "Si29 2p": 0.03, "O188 1s": 0.01, "Si19 2p": 0.04, "O227 1s": 0.01, "O234 1s": -0.02, "Si10 2p": 0.02, "Si18 2p": 0.01, "O184 1s": 0.0, "Si3 2p": -0.02, "Si39 2p": -0.01, "O134 1s": 0.01, "O178 1s": -0.01}}, {"charge": "−1", "net_spin_moment_mu_B": 0, "Fermi levels at which our DFT code's HSE06 has it lowest of the charges that stayed at the defect, in eV over the valence edge of Si where that layer comes nearest, in a gap of 1.13 eV": [0.83, 1.13], "place": "0.5 Å into the Si from interface 2", "atoms_with_a_hole": [{"atom": "Si1", "which": "0.0 Å from the defect's centre", "place": "0.5 Å into the Si from interface 2", "bonds_angstrom": {"Si11": 2.352, "Si13": 2.39, "Si9": 2.448}, "bond_angles_degrees": [93, 97, 103], "iao_charge": -0.3, "Si 2p shift, eV": {"HSE06": -1.43, "r²SCAN": -1.4, "PBEsol": -1.23}, "parts_of_PBEsol's_shift_eV": {"initial_state": -1.17, "final_state": -0.06}, "change_eV": {"HSE06": -1.52, "r²SCAN": -1.5, "PBEsol": -1.26}, "parts_of_PBEsol's_change_eV": {"initial_state": -1.02, "final_state": -0.24}, "size_check_eV": 0.0}, {"atom": "O188", "which": "3.5 Å from the defect's centre", "place": "0.4 Å into the amorphous SiO₂ from interface 2", "bonds_angstrom": {"Si174": 1.6, "Si9": 1.668}, "bond_angles_degrees": [156], "iao_charge": -0.91, "O 1s shift, eV": {"HSE06": -1.64, "r²SCAN": -1.61, "PBEsol": -1.53}, "parts_of_PBEsol's_shift_eV": {"initial_state": -0.47, "final_state": -1.06}, "change_eV": {"HSE06": -0.61, "r²SCAN": -0.58, "PBEsol": -0.51}, "parts_of_PBEsol's_change_eV": {"initial_state": -0.49, "final_state": -0.02}, "size_check_eV": -0.01}], "near_atoms_angstrom": {"Si1": [0.0, 0.0, 0.0], "Si11": [0.1, 1.83, 1.47], "Si13": [1.23, -1.42, 1.48], "Si9": [-2.33, -0.61, 0.45], "O188": [-3.14, -1.24, -0.87], "O227": [2.22, -0.53, -2.63], "O234": [1.76, -2.88, -1.35], "Si30": [-0.41, -2.16, 2.99], "Si10": [-0.28, 3.71, 0.23], "Si29": [-1.73, 1.62, 2.93], "O184": [-1.46, 3.38, -0.91], "Si3": [2.42, -2.98, 0.15], "Si19": [-2.34, -2.51, 1.77], "O190": [1.85, 2.13, -2.68], "Si173": [2.93, 0.93, -2.43], "O178": [3.65, 1.1, -0.99], "Si18": [-3.56, 1.01, 1.6]}, "PBEsol's initial-state changes of the near atoms' lines, with no hole, eV": {"Si1 2p": -1.02, "Si11 2p": -0.46, "Si13 2p": -0.5, "Si9 2p": -0.56, "O188 1s": -0.49, "O227 1s": -0.35, "O234 1s": -0.36, "Si30 2p": -0.42, "Si10 2p": -0.42, "Si29 2p": -0.42, "O184 1s": -0.38, "Si3 2p": -0.4, "Si19 2p": -0.39, "O190 1s": -0.29, "Si173 2p": -0.27, "O178 1s": -0.29, "Si18 2p": -0.38}}], "agreement_of_the_functionals_on_the_changes": {"margin": 0.1, "all methods": {"on_each_atom's_sign": {"agree": 2, "disagree": 0, "too_close_to_tell": 1}, "on_each_pair's_order": {"agree": 3, "disagree": 0}}, "r²SCAN against HSE06": {"on_each_atom's_sign": {"agree": 2, "disagree": 0, "too_close_to_tell": 1}, "on_each_pair's_order": {"agree": 3, "disagree": 0}, "mean_difference": 0.0167, "mean_absolute_difference_as_percent_of_the_mean_size": 2.3, "mean_absolute_difference_in_changes_between_atoms_as_percent_of_their_mean_size": 2.0}, "PBEsol against HSE06": {"on_each_atom's_sign": {"agree": 2, "disagree": 0, "too_close_to_tell": 1}, "on_each_pair's_order": {"agree": 3, "disagree": 0}, "mean_difference": 0.117, "mean_absolute_difference_as_percent_of_the_mean_size": 17.4, "mean_absolute_difference_in_changes_between_atoms_as_percent_of_their_mean_size": 17.8}}, "median minutes for one hole on 32 CPUs, with each functional starting from the last one's orbitals": {"PBEsol": 4.8, "r²SCAN": 5.5, "HSE06": 21.5}, "run_times": ["single points of the ground state in VASP, in PBEsol, then r²SCAN, then HSE06, 3 runs (257 to 258 atoms): 2,171 to 4,182 s each on 32 vCPUs (AMD EPYC, Intel Xeon).", "single points with a core hole in VASP, in PBEsol, then r²SCAN, then HSE06, 12 runs (257 to 258 atoms): 1,548 to 4,303 s each on 32 vCPUs (AMD EPYC, Intel Xeon).", "single points with a core hole in VASP, in PBEsol, then r²SCAN (257 atoms): 853 s on 32 vCPUs (AMD EPYC)."]}